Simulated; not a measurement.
{"formula": "Ag2TiTeO6", "space_group": "R3", "property": "effective masses", "method": {"name": "r²SCAN without spin–orbit coupling or phonons, as the bare bands' conductivity masses, averaged over each edge's carriers at 300 K", "program": "The DFT code and BoltzTraP2 26.3.1"}, "notes": ["A carrier's mass is the harmonic mean over directions.", "The distance to the next band is the least at one k-point, among the states within 0.1 eV of the edge.", "Spin–orbit coupling on its heavy atoms can change the masses markedly.", "Coordinates of k are in the reciprocal axes of the conventional cell.", "The remaining notes are on the crystal's structure and ground state.", "r²SCAN puts Cu's and Ag's filled d levels too high, so such a compound's gap is typically 0.8 to 1.5 eV too narrow, and can close."], "caution": "Some of these results are doubtful; see the notes after them.", "structure": {"cell": {"a": 5.242, "c": 16.591}, "sites": [["Ag", "3a", 0, 0, 0], ["Ag", "3a", 0, 0, 0.2821], ["Ti", "3a", 0, 0, 0.4805], ["Te", "3a", 0, 0, 0.7997], ["O", "9b", 0.0032, 0.3928, 0.0721], ["O", "9b", 0.0587, 0.7119, 0.5368]], "relaxed_in": "r²SCAN", "starting_structure": "a calculated one, made by putting other elements into a structure from the Materials Project or the Crystallography Open Database and relaxing it with the learned potential PET-OMat"}, "values": {"electron_mass_mₑ": 0.5, "electron_masses_by_direction_mₑ": {"in the ab plane": 0.4, "along c": 1.1}, "electron_density_of_states_mass_mₑ": 0.53, "effective_density_of_conduction_states_at_300_K_per_cm3": 9.5e+18, "conduction_bottom_at": "Γ", "distance_to_the_next_conduction_band_eV": 1.15, "hole_mass_mₑ": 3.0, "hole_masses_by_direction_mₑ": {"in the ab plane": 4.8, "along c": 1.8}, "hole_density_of_states_mass_mₑ": 11, "effective_density_of_valence_states_at_300_K_per_cm3": 9.3e+20, "valence_top_at": "near k = (0.28, −0.05, 0.61)", "distance_to_the_next_valence_band_eV": 0.0}, "ground_state": {"method": "r²SCAN", "program": "dft", "energy_above_hull_meV_per_atom": 0, "magnetic_order": "none"}, "notes_on_the_results": {"notes": ["The gap of these bands, 1.31 eV, is well under HSE06's with spin–orbit coupling, 2.41, so their edges may be other states than the real ones, or have other shapes."], "on_the_method": {"known_error": "We have no test on bands as narrow as its holes', whose masses depend strongly on the functional, and whose real carriers often hop as small polarons."}}, "run_times": {"this_property": ["r²SCAN single point with band energies, 2 runs (10 atoms, 81 k-points): 11 s (bands at 1 k-point) and 34 s (bands at 78 k-points) on 4 vCPUs.", "r²SCAN single point with band energies, 4 runs (10 atoms, 81 k-points): from 22 s (bands at 260 k-points) to 24 s (bands at 320 k-points) on 16 vCPUs, summing to 93 s.", "BoltzTraP2, band interpolation and Boltzmann transport (10 atoms, 4 bands, 591 irreducible k-points): 9 s on 4 vCPUs (Intel Xeon).", "Together these used 28 vCPU-minutes."]}}